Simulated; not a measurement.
{"formula": "AgIrVO6", "space_group": "P-31c", "property": "Bader charges", "method": {"name": "r²SCAN, with Bader's analysis of the density", "program": "our DFT code", "known_error": "In our tests on over 100 crystals, our DFT code's and VASP's mean charges of an element differed by 0.01 e in the median, and by about 0.3 e at most, in perchlorates, where our DFT code's match a calculation with all the electrons."}, "notes": ["A Bader charge is not an oxidation state: in a salt it's usually smaller, and in an alloy it also counts how the atoms share the space.", "Our own script averages the atoms' charges, and gives any maximum of the density on a bond between two like atoms of a non-metal or metalloid to those atoms.", "Electrons between the atoms, as in an electride, count as an atom's unless the density has a maximum there.", "The values leave out spin–orbit coupling.", "The remaining notes are on the crystal's structure and ground state.", "Without a U, r²SCAN can turn an insulating oxide or halide with moments into a metal.", "The magnetic orders were compared without spin–orbit coupling, which is strong on Ir, and can change which is lowest.", "r²SCAN can give a metal moments that are too large, or that the real one lacks, and can choose the wrong order."], "caution": "The crystal's structure or ground state is in some doubt; see the notes after the results.", "structure": {"cell": {"a": 5.063, "c": 9.435}, "sites": [["Ag", "2b", 0, 0, 0], ["Ir", "2c", "1/3", "2/3", 0.25], ["V", "2d", "2/3", "1/3", 0.25], ["O", "12i", 0.0072, 0.3778, 0.6395]], "relaxed_in": "r²SCAN", "starting_structure": "a calculated one from the Alexandria database"}, "values": {"mean_charges_e": {"Ag": 1.04, "Ir": 2.19, "V": 2.31, "O": -0.92}, "mean_basin_volumes_Å3": {"Ag": 15.5, "Ir": 10.9, "V": 6.3, "O": 12.0}}, "ground_state": {"method": "r²SCAN", "program": "our DFT code", "energy_above_hull_meV_per_atom": 102, "magnetic_order": "antiferromagnetic"}, "notes_on_the_results": {"notes": ["The remaining notes are on the crystal's structure and ground state.", "In its magnetic order, a distortion shifts atoms by up to 0.03 Å, which is averaged out in the structure that is given."]}, "run_times": {"this_property": ["Our DFT code, r²SCAN single point with Bader charges (36 atoms, 300 k-points, spin-polarised): 2.0 min on 16 vCPUs (AMD EPYC)."]}}